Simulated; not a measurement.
{"material": "amorphous SiO₂ on SiGe₃", "family": "amorphous insulators on silicon, germanium and other cubic channels", "design": {"channel": "SiGe3", "host": "Si", "guest": "Si", "share": 0.5, "nitrogen": 0}, "what": "one periodic stack of amorphous SiO₂ and SiGe₃(001), with two interfaces", "formula": "Ge64O108Si70", "method": "A stack is periodic, with two abrupt interfaces on SiGe₃(001), and has no native oxide, interlayer, hydrogen or fixed charge. The insulator has just enough extra anions to take the electrons of the faces' cut bonds. The channel is an unstrained, ordered cell of eight atoms, and not a random alloy. The insulator was melted and quenched between the faces by the learned potential PET-MAD, with every mass set to 25 u, under restraints that keep the channel whole, its back bonds free of anions, the anions apart and the film unpolarised. Then r²SCAN relaxed it for up to about eight steps at one k-point, with the channel's inner planes held, and lined up the two sides by the potentials at their atoms. The insulator's edges are medians over 6 cells of the glass alone, which PET-MAD quenched and r²SCAN relaxed. They are from PBE0 with 1/ε∞ of exact exchange, in one snapshot of PET-MAD's zero-point and 300 K vibrations. The channel's edges are HSE06's at r²SCAN's lattice, with the valence edge raised as spin–orbit coupling raises r²SCAN's. The code is our DFT code, but for the channel's lattice and spin–orbit shift and the glass's ε∞, which are VASP's.", "check_against_measurements": {"summary": "This method failed its check, against internal photoemission from one group on 12 channels and photoemission from seven groups on silicon. Between channels, a change in the insulator's conduction edge over the channel's valence edge was 0.68 eV off (root mean square), where 0.5 was allowed and predicting no change gives 0.70. A change of insulator was 0.69 eV off for electrons, against 0.64, and 0.87 for holes, against 0.92. Without silica, both were about twice as far off as predicting no change. Against internal photoemission, the conduction edges of insulators other than silica lay 0.5 eV too low on silicon, on average, and 0.5 eV too high on germanium. Barriers for holes were 0.7 eV too high on average, and Al₂O₃'s and HfO₂'s on silicon 0.9 to 2.3 eV too high. Nine of the alloy channels weren't compared, SiGe among them. The channel's gap, which the barrier for electrons subtracts, is unchecked, as are the density, the permittivity and the bonds.", "properties": {}}, "caveats": ["The potential feels no long-range field, and it sets where the ions near the interface end up, and so the interface's dipole. Melting eight pairs again in r²SCAN moved their mean barriers by up to 0.7 eV, and the standard errors leave that out.", "A stack has a gap if r²SCAN gives it over 0.3 eV at its one k-point. The others are averaged in, and the mean is unsound if they are the majority.", "By our own rule, a cell is partly crystallised if its cations' strongest Bragg peak is over half a perfect crystal's. Glassy ones have 0.15 to 0.4 of it, and some lie between.", "The hybrid's gaps of these glasses can miss those of real films by about 2 eV either way. Silica's is 9.9 eV against a measured 8.9 (Afanas'ev and Stesmans, 2000)."], "this_stack": {"electron_barrier_ev": 3.9, "hole_barrier_ev": 5.112, "r2scan_gap_at_one_k_point_ev": 1.036}, "mean_of_all_stacks": {"electron_barrier_ev": 3.938, "hole_barrier_ev": 5.075, "percent_with_a_gap": 80.0}, "partly_crystallised": false, "strongest_bragg_peak_of_the_cations": 0.222, "mean_atom_of_the_channel_faces": {"bonds_to_insulator_anions": 1.938, "bonds_to_insulator_cations": 0.0, "bonds_along_the_face": 0.0, "share_with_under_four_bonds": 0.062}, "largest_force_left_ev_angstrom": 0.322, "quench_ps": 13.8, "structure_from_learned_potential": {"lattice_angstrom": [[11.229, 0.0, 0.0], [0.0, 11.229, 0.0], [0.0, 0.0, 32.997]], "sites_fractional": [["Ge", 0.975, 0.9664, 0.4257], ["Ge", 0.2597, 0.2698, 0.4207], ["Ge", 0.0226, 0.4961, 0.4208], ["Ge", 0.279, 0.7779, 0.416], ["Ge", 0.5112, 0.9654, 0.412], ["Ge", 0.7428, 0.2639, 0.4319], ["Ge", 0.5363, 0.548, 0.4384], ["Ge", 0.7758, 0.7315, 0.4296], ["Ge", 0.392, 0.1309, 0.3829], ["Ge", 0.3883, 0.6162, 0.3832], ["Ge", 0.8681, 0.1249, 0.3875], ["Ge", 0.8787, 0.6123, 0.3801], ["Si", 0.1343, 0.3758, 0.375], ["Si", 0.1237, 0.8797, 0.38], ["Si", 0.6295, 0.3975, 0.3866], ["Si", 0.6495, 0.8531, 0.375], ["Si", 0.252, 0.0079, 0.3418], ["Si", 0.2556, 0.5057, 0.3392], ["Si", 0.7523, 0.0028, 0.34], ["Si", 0.7493, 0.498, 0.3399], ["Ge", 0.997, 0.2465, 0.3415], ["Ge", 0.0019, 0.7497, 0.3403], ["Ge", 0.5115, 0.2635, 0.3423], ["Ge", 0.5017, 0.7479, 0.3385], ["Ge", 0.1264, 0.1236, 0.2978], ["Ge", 0.3736, 0.3764, 0.2978], ["Ge", 0.1264, 0.6236, 0.2978], ["Ge", 0.3736, 0.8764, 0.2978], ["Ge", 0.6264, 0.1236, 0.2978], ["Ge", 0.8736, 0.3764, 0.2978], ["Ge", 0.6264, 0.6236, 0.2978], ["Ge", 0.8736, 0.8764, 0.2978], ["Ge", 0.0014, 0.9986, 0.2543], ["Ge", 0.2486, 0.2514, 0.2543], ["Ge", 0.0014, 0.4986, 0.2543], ["Ge", 0.2486, 0.7514, 0.2543], ["Ge", 0.5014, 0.9986, 0.2543], ["Ge", 0.7486, 0.2514, 0.2543], ["Ge", 0.5014, 0.4986, 0.2543], ["Ge", 0.7486, 0.7514, 0.2543], ["Ge", 0.3736, 0.1236, 0.2117], ["Ge", 0.3736, 0.6236, 0.2117], ["Ge", 0.8736, 0.1236, 0.2117], ["Ge", 0.8736, 0.6236, 0.2117], ["Si", 0.1264, 0.3764, 0.2117], ["Si", 0.1264, 0.8764, 0.2117], ["Si", 0.6264, 0.3764, 0.2117], ["Si", 0.6264, 0.8764, 0.2117], ["Si", 0.2486, 0.9986, 0.1702], ["Si", 0.2486, 0.4986, 0.1702], ["Si", 0.7486, 0.9986, 0.1702], ["Si", 0.7486, 0.4986, 0.1702], ["Ge", 0.0014, 0.2514, 0.1701], ["Ge", 0.0014, 0.7514, 0.1701], ["Ge", 0.5014, 0.2514, 0.1701], ["Ge", 0.5014, 0.7514, 0.1701], ["Ge", 0.1264, 0.1236, 0.1276], ["Ge", 0.3736, 0.3764, 0.1276], ["Ge", 0.1264, 0.6236, 0.1276], ["Ge", 0.3736, 0.8764, 0.1276], ["Ge", 0.6264, 0.1236, 0.1276], ["Ge", 0.8736, 0.3764, 0.1276], ["Ge", 0.6264, 0.6236, 0.1276], ["Ge", 0.8736, 0.8764, 0.1276], ["Ge", 0.002, 0.0014, 0.0853], ["Ge", 0.2551, 0.2464, 0.0819], ["Ge", 0.0058, 0.4944, 0.0866], ["Ge", 0.2558, 0.752, 0.0824], ["Ge", 0.4976, 0.0019, 0.08], ["Ge", 0.743, 0.2523, 0.0844], ["Ge", 0.4919, 0.5051, 0.0831], ["Ge", 0.7433, 0.7562, 0.0865], ["Ge", 0.3728, 0.1212, 0.0316], ["Ge", 0.3651, 0.6233, 0.0344], ["Ge", 0.8618, 0.1172, 0.0443], ["Ge", 0.8759, 0.6243, 0.0515], ["Si", 0.129, 0.3784, 0.0434], ["Si", 0.1464, 0.896, 0.0442], ["Si", 0.6173, 0.3773, 0.044], ["Si", 0.6239, 0.8735, 0.0402], ["Si", 0.2168, 0.0281, 0.9882], ["Si", 0.2489, 0.4778, 0.9947], ["Si", 0.7775, 0.9622, 0.0025], ["Si", 0.7368, 0.5187, 0.0134], ["Ge", 0.0109, 0.2307, 0.0098], ["Ge", 0.0004, 0.7688, 0.0191], ["Ge", 0.4788, 0.2859, 0.9938], ["Ge", 0.5305, 0.7256, 0.9947], ["O", 0.1559, 0.1785, 0.4457], ["Si", 0.151, 0.6699, 0.4795], ["Si", 0.8005, 0.4836, 0.6545], ["O", 0.6794, 0.8918, 0.8085], ["O", 0.5713, 0.393, 0.7864], ["O", 0.4632, 0.116, 0.5077], ["O", 0.7449, 0.9931, 0.6686], ["O", 0.8831, 0.7977, 0.6891], ["Si", 0.5468, 0.5115, 0.6807], ["O", 0.2871, 0.2474, 0.6825], ["O", 0.9263, 0.4057, 0.5425], ["O", 0.9227, 0.1481, 0.7905], ["O", 0.2883, 0.47, 0.8198], ["O", 0.3052, 0.3864, 0.455], ["O", 0.2379, 0.9999, 0.9405], ["O", 0.768, 0.3229, 0.9115], ["O", 0.2447, 0.2483, 0.8361], ["O", 0.6855, 0.8033, 0.645], ["O", 0.0743, 0.5175, 0.5938], ["O", 0.1785, 0.5151, 0.9541], ["O", 0.6041, 0.5469, 0.7246], ["O", 0.4656, 0.6167, 0.6609], ["Si", 0.5871, 0.3013, 0.8238], ["O", 0.9063, 0.6384, 0.5507], ["O", 0.9035, 0.8819, 0.8158], ["O", 0.836, 0.7233, 0.9411], ["O", 0.2208, 0.0813, 0.5153], ["O", 0.2766, 0.6247, 0.6118], ["O", 0.8935, 0.8795, 0.0064], ["Si", 0.7406, 0.589, 0.8404], ["Si", 0.7303, 0.9322, 0.542], ["Si", 0.27, 0.9625, 0.8936], ["O", 0.5504, 0.7387, 0.9412], ["O", 0.6825, 0.8389, 0.7286], ["O", 0.9374, 0.4458, 0.9095], ["O", 0.8541, 0.8715, 0.4378], ["Si", 0.9411, 0.5174, 0.5738], ["Si", 0.1053, 0.9716, 0.7399], ["Si", 0.9005, 0.7251, 0.5122], ["O", 0.1591, 0.9218, 0.8643], ["O", 0.0448, 0.6466, 0.9008], ["Si", 0.1689, 0.8435, 0.8222], ["O", 0.9589, 0.8754, 0.9156], ["O", 0.2033, 0.5381, 0.7469], ["O", 0.4277, 0.5732, 0.7712], ["O", 0.526, 0.9829, 0.7646], ["O", 0.3796, 0.9586, 0.5586], ["O", 0.0497, 0.634, 0.7011], ["O", 0.4667, 0.1807, 0.7269], ["O", 0.7449, 0.0511, 0.753], ["O", 0.2692, 0.6301, 0.8923], ["O", 0.806, 0.0584, 0.8533], ["Si", 0.8559, 0.378, 0.8752], ["Si", 0.2748, 0.4316, 0.5005], ["O", 0.3891, 0.4157, 0.5321], ["O", 0.6006, 0.8652, 0.5452], ["Si", 0.5601, 0.6369, 0.906], ["O", 0.252, 0.7662, 0.4688], ["O", 0.751, 0.9583, 0.9538], ["O", 0.3394, 0.3565, 0.752], ["O", 0.8165, 0.3212, 0.4754], ["O", 0.2147, 0.5619, 0.504], ["O", 0.0606, 0.7264, 0.9719], ["O", 0.1517, 0.9314, 0.7841], ["O", 0.9218, 0.2671, 0.8546], ["O", 0.4807, 0.2057, 0.8261], ["O", 0.7695, 0.9669, 0.588], ["Si", 0.1984, 0.5061, 0.6185], ["Si", 0.4924, 0.8878, 0.5773], ["O", 0.962, 0.9797, 0.7376], ["Si", 0.2681, 0.9206, 0.6806], ["O", 0.0066, 0.21, 0.5061], ["O", 0.1959, 0.3361, 0.5277], ["O", 0.146, 0.4361, 0.879], ["O", 0.6869, 0.6131, 0.8848], ["O", 0.3528, 0.3821, 0.9861], ["O", 0.8263, 0.6629, 0.4758], ["O", 0.9057, 0.6964, 0.7598], ["O", 0.8124, 0.4592, 0.9778], ["O", 0.576, 0.9672, 0.4605], ["O", 0.1512, 0.1038, 0.7259], ["Si", 0.1071, 0.1205, 0.4875], ["Si", 0.8402, 0.1771, 0.8287], ["Si", 0.4183, 0.0583, 0.7471], ["O", 0.0635, 0.2211, 0.6628], ["O", 0.7132, 0.2366, 0.8175], ["Si", 0.9359, 0.7444, 0.8048], ["O", 0.3316, 0.0842, 0.7858], ["O", 0.3252, 0.8116, 0.6566], ["O", 0.0414, 0.738, 0.5006], ["Si", 0.566, 0.5312, 0.7715], ["Si", 0.3833, 0.7006, 0.632], ["O", 0.6572, 0.4774, 0.6517], ["O", 0.2967, 0.7745, 0.8264], ["Si", 0.3479, 0.7306, 0.8701], ["O", 0.7426, 0.8594, 0.8817], ["Si", 0.7842, 0.9226, 0.8401], ["O", 0.342, 0.0644, 0.869], ["O", 0.1117, 0.6207, 0.4345], ["O", 0.5236, 0.2809, 0.9421], ["O", 0.0355, 0.0011, 0.4738], ["Si", 0.3508, 0.0847, 0.5369], ["O", 0.651, 0.6049, 0.8023], ["O", 0.4795, 0.6764, 0.8674], ["O", 0.6415, 0.6147, 0.9995], ["O", 0.8555, 0.6719, 0.8361], ["O", 0.3615, 0.3682, 0.8907], ["O", 0.1538, 0.8761, 0.7069], ["Si", 0.943, 0.3389, 0.4991], ["Si", 0.3922, 0.2956, 0.7114], ["O", 0.7965, 0.4561, 0.8403], ["O", 0.3625, 0.9738, 0.7127], ["Si", 0.5917, 0.0859, 0.4873], ["Si", 0.3136, 0.485, 0.7723], ["Si", 0.6847, 0.9419, 0.6265], ["O", 0.468, 0.3918, 0.6863], ["O", 0.8471, 0.5213, 0.6105], ["Si", 0.3486, 0.1493, 0.8291], ["O", 0.8914, 0.2002, 0.7158], ["O", 0.0205, 0.4249, 0.4688], ["Si", 0.8648, 0.3719, 0.9446], ["Si", 0.2595, 0.3788, 0.8562], ["O", 0.4557, 0.7594, 0.5948], ["O", 0.5486, 0.9721, 0.6135], ["O", 0.3475, 0.1939, 0.5695], ["O", 0.2722, 0.3903, 0.6035], ["O", 0.0329, 0.396, 0.7166], ["Si", 0.981, 0.7368, 0.9314], ["Si", 0.8134, 0.8607, 0.9238], ["O", 0.7023, 0.056, 0.5178], ["O", 0.371, 0.9033, 0.4212], ["Si", 0.9647, 0.2944, 0.6894], ["O", 0.5794, 0.3713, 0.8667], ["O", 0.9446, 0.2696, 0.9636], ["O", 0.1882, 0.485, 0.6667], ["Si", 0.752, 0.8537, 0.686], ["O", 0.865, 0.3568, 0.6619], ["Si", 0.8803, 0.0946, 0.7477], ["Si", 0.6594, 0.9397, 0.7631], ["Si", 0.3054, 0.3286, 0.5615], ["O", 0.2212, 0.0351, 0.6537], ["O", 0.6212, 0.196, 0.4573], ["Si", 0.9166, 0.6742, 0.7113], ["Si", 0.4967, 0.3798, 0.9069], ["Si", 0.155, 0.5546, 0.9069], ["O", 0.116, 0.1288, 0.9896], ["O", 0.6207, 0.6876, 0.4337], ["O", 0.8317, 0.5723, 0.6921], ["O", 0.3532, 0.8467, 0.8994], ["O", 0.8346, 0.8496, 0.524], ["O", 0.0751, 0.735, 0.8161], ["Si", 0.1191, 0.5104, 0.7084], ["O", 0.5161, 0.5119, 0.9261], ["Si", 0.1805, 0.1526, 0.6798]]}, "structure_after_r2scan": {"lattice_angstrom": [[11.229, 0.0, 0.0], [0.0, 11.229, 0.0], [0.0, 0.0, 32.997]], "sites_fractional": [["Ge", 0.9816, 0.975, 0.4231], ["Ge", 0.2621, 0.2728, 0.422], ["Ge", 0.0277, 0.4891, 0.4207], ["Ge", 0.2751, 0.7845, 0.4202], ["Ge", 0.4944, 0.9757, 0.4135], ["Ge", 0.7342, 0.262, 0.4325], ["Ge", 0.5253, 0.5386, 0.4338], ["Ge", 0.8089, 0.7289, 0.4302], ["Ge", 0.389, 0.138, 0.3829], ["Ge", 0.377, 0.6207, 0.385], ["Ge", 0.8612, 0.1251, 0.3882], ["Ge", 0.8888, 0.6045, 0.3792], ["Si", 0.1362, 0.3709, 0.3755], ["Si", 0.1274, 0.881, 0.3803], ["Si", 0.6252, 0.3954, 0.3867], ["Si", 0.6197, 0.8533, 0.3771], ["Si", 0.2529, 0.0087, 0.3414], ["Si", 0.2538, 0.5047, 0.3393], ["Si", 0.7471, 0.9933, 0.3422], ["Si", 0.7475, 0.4972, 0.3402], ["Ge", 0.9938, 0.2445, 0.3415], ["Ge", 0.0059, 0.7512, 0.3398], ["Ge", 0.5117, 0.2636, 0.3409], ["Ge", 0.4922, 0.74, 0.337], ["Ge", 0.1264, 0.1236, 0.2978], ["Ge", 0.3736, 0.3764, 0.2978], ["Ge", 0.1264, 0.6236, 0.2978], ["Ge", 0.3736, 0.8764, 0.2978], ["Ge", 0.6264, 0.1236, 0.2978], ["Ge", 0.8736, 0.3764, 0.2978], ["Ge", 0.6264, 0.6236, 0.2978], ["Ge", 0.8736, 0.8764, 0.2978], ["Ge", 0.0014, 0.9986, 0.2543], ["Ge", 0.2486, 0.2514, 0.2543], ["Ge", 0.0014, 0.4986, 0.2543], ["Ge", 0.2486, 0.7514, 0.2543], ["Ge", 0.5014, 0.9986, 0.2543], ["Ge", 0.7486, 0.2514, 0.2543], ["Ge", 0.5014, 0.4986, 0.2543], ["Ge", 0.7486, 0.7514, 0.2543], ["Ge", 0.3736, 0.1236, 0.2117], ["Ge", 0.3736, 0.6236, 0.2117], ["Ge", 0.8736, 0.1236, 0.2117], ["Ge", 0.8736, 0.6236, 0.2117], ["Si", 0.1264, 0.3764, 0.2117], ["Si", 0.1264, 0.8764, 0.2117], ["Si", 0.6264, 0.3764, 0.2117], ["Si", 0.6264, 0.8764, 0.2117], ["Si", 0.2486, 0.9986, 0.1702], ["Si", 0.2486, 0.4986, 0.1702], ["Si", 0.7486, 0.9986, 0.1702], ["Si", 0.7486, 0.4986, 0.1702], ["Ge", 0.0014, 0.2514, 0.1701], ["Ge", 0.0014, 0.7514, 0.1701], ["Ge", 0.5014, 0.2514, 0.1701], ["Ge", 0.5014, 0.7514, 0.1701], ["Ge", 0.1264, 0.1236, 0.1276], ["Ge", 0.3736, 0.3764, 0.1276], ["Ge", 0.1264, 0.6236, 0.1276], ["Ge", 0.3736, 0.8764, 0.1276], ["Ge", 0.6264, 0.1236, 0.1276], ["Ge", 0.8736, 0.3764, 0.1276], ["Ge", 0.6264, 0.6236, 0.1276], ["Ge", 0.8736, 0.8764, 0.1276], ["Ge", 0.9995, 0.003, 0.0847], ["Ge", 0.2544, 0.2447, 0.082], ["Ge", 0.0042, 0.4949, 0.087], ["Ge", 0.257, 0.7507, 0.083], ["Ge", 0.4991, 0.9975, 0.0802], ["Ge", 0.7439, 0.2501, 0.0845], ["Ge", 0.4912, 0.5044, 0.0834], ["Ge", 0.7449, 0.7538, 0.0867], ["Ge", 0.3714, 0.1144, 0.0321], ["Ge", 0.364, 0.6202, 0.034], ["Ge", 0.8585, 0.1177, 0.0413], ["Ge", 0.8719, 0.6199, 0.0501], ["Si", 0.1244, 0.3749, 0.0439], ["Si", 0.1422, 0.8894, 0.0448], ["Si", 0.6149, 0.3735, 0.0451], ["Si", 0.6237, 0.8654, 0.0395], ["Si", 0.213, 0.0191, 0.9903], ["Si", 0.2475, 0.4716, 0.9966], ["Si", 0.7768, 0.9539, 0.002], ["Si", 0.736, 0.5081, 0.0127], ["Ge", 0.0112, 0.2299, 0.0076], ["Ge", 0.9982, 0.7635, 0.0188], ["Ge", 0.4752, 0.2801, 0.9965], ["Ge", 0.5345, 0.7104, 0.9951], ["O", 0.1591, 0.182, 0.4475], ["Si", 0.1439, 0.6635, 0.4813], ["Si", 0.7802, 0.4639, 0.6541], ["O", 0.6548, 0.8764, 0.8108], ["O", 0.5516, 0.3732, 0.7879], ["O", 0.4556, 0.1009, 0.5068], ["O", 0.7276, 0.9727, 0.6716], ["O", 0.8663, 0.7769, 0.6906], ["Si", 0.526, 0.491, 0.6816], ["O", 0.267, 0.2239, 0.6824], ["O", 0.9197, 0.3998, 0.5421], ["O", 0.9013, 0.1305, 0.7908], ["O", 0.2684, 0.4398, 0.8216], ["O", 0.3133, 0.3898, 0.4567], ["O", 0.2268, 0.9862, 0.9423], ["O", 0.7575, 0.3036, 0.9162], ["O", 0.2217, 0.2212, 0.8395], ["O", 0.6684, 0.7839, 0.6471], ["O", 0.0533, 0.5014, 0.5994], ["O", 0.1763, 0.5073, 0.9556], ["O", 0.5809, 0.5269, 0.7258], ["O", 0.4482, 0.5979, 0.6612], ["Si", 0.5666, 0.2806, 0.8252], ["O", 0.8976, 0.6308, 0.5539], ["O", 0.8788, 0.8565, 0.8146], ["O", 0.8308, 0.7087, 0.9429], ["O", 0.2144, 0.0763, 0.5168], ["O", 0.2593, 0.6061, 0.6129], ["O", 0.8978, 0.8791, 0.0046], ["Si", 0.7193, 0.5681, 0.8408], ["Si", 0.7176, 0.9223, 0.5446], ["Si", 0.2522, 0.9436, 0.8955], ["O", 0.5338, 0.7263, 0.941], ["O", 0.6669, 0.8171, 0.7312], ["O", 0.9128, 0.4405, 0.9065], ["O", 0.8627, 0.8736, 0.434], ["Si", 0.9258, 0.5054, 0.5758], ["Si", 0.0823, 0.9526, 0.741], ["Si", 0.8908, 0.7183, 0.5157], ["O", 0.1404, 0.9072, 0.8656], ["O", 0.0383, 0.6301, 0.9021], ["Si", 0.1481, 0.8281, 0.8237], ["O", 0.9482, 0.8588, 0.9134], ["O", 0.1775, 0.516, 0.7503], ["O", 0.4041, 0.5497, 0.773], ["O", 0.5047, 0.9607, 0.7642], ["O", 0.3691, 0.9488, 0.5595], ["O", 0.0316, 0.611, 0.7002], ["O", 0.4449, 0.1607, 0.728], ["O", 0.723, 0.0323, 0.7541], ["O", 0.2602, 0.6032, 0.8886], ["O", 0.7923, 0.0361, 0.8541], ["Si", 0.8298, 0.3599, 0.8762], ["Si", 0.2736, 0.4288, 0.5023], ["O", 0.3828, 0.4137, 0.536], ["O", 0.5887, 0.8527, 0.547], ["Si", 0.5418, 0.6239, 0.906], ["O", 0.2439, 0.7615, 0.4724], ["O", 0.7444, 0.9437, 0.9534], ["O", 0.3148, 0.3354, 0.7518], ["O", 0.8149, 0.3234, 0.4738], ["O", 0.2075, 0.5561, 0.5062], ["O", 0.0581, 0.7212, 0.9712], ["O", 0.1258, 0.9149, 0.7856], ["O", 0.8972, 0.2495, 0.8556], ["O", 0.4576, 0.1882, 0.8263], ["O", 0.7546, 0.9511, 0.5913], ["Si", 0.182, 0.4876, 0.6211], ["Si", 0.4781, 0.8734, 0.5787], ["O", 0.9392, 0.9618, 0.7377], ["Si", 0.246, 0.8992, 0.6819], ["O", 0.0008, 0.2059, 0.5055], ["O", 0.1947, 0.3266, 0.5265], ["O", 0.1307, 0.4127, 0.8832], ["O", 0.669, 0.5953, 0.8855], ["O", 0.3494, 0.3748, 0.9874], ["O", 0.8105, 0.6627, 0.4787], ["O", 0.8916, 0.6696, 0.7602], ["O", 0.8238, 0.4339, 0.9833], ["O", 0.5887, 0.9757, 0.4566], ["O", 0.1293, 0.0841, 0.7265], ["Si", 0.1056, 0.1195, 0.4878], ["Si", 0.8196, 0.1567, 0.8295], ["Si", 0.3968, 0.0379, 0.7481], ["O", 0.0423, 0.1996, 0.6632], ["O", 0.6898, 0.2103, 0.8186], ["Si", 0.9177, 0.72, 0.8052], ["O", 0.3109, 0.0619, 0.7871], ["O", 0.3059, 0.7909, 0.6584], ["O", 0.0289, 0.7273, 0.5012], ["Si", 0.5436, 0.5109, 0.7728], ["Si", 0.3658, 0.6832, 0.6327], ["O", 0.637, 0.4551, 0.6531], ["O", 0.2778, 0.762, 0.8267], ["Si", 0.3314, 0.714, 0.8695], ["O", 0.7296, 0.8368, 0.8826], ["Si", 0.7648, 0.9014, 0.8407], ["O", 0.3298, 0.0394, 0.8699], ["O", 0.1091, 0.6175, 0.4357], ["O", 0.5147, 0.2699, 0.9443], ["O", 0.0378, 0.9998, 0.4724], ["Si", 0.3453, 0.0753, 0.5373], ["O", 0.6289, 0.587, 0.8029], ["O", 0.4665, 0.6695, 0.8667], ["O", 0.6423, 0.5947, 0.9913], ["O", 0.8393, 0.6434, 0.836], ["O", 0.3449, 0.3397, 0.8926], ["O", 0.1324, 0.8552, 0.7088], ["Si", 0.9393, 0.3356, 0.4984], ["Si", 0.3702, 0.2746, 0.7117], ["O", 0.7658, 0.4316, 0.8405], ["O", 0.3397, 0.9552, 0.7136], ["Si", 0.5891, 0.0842, 0.4884], ["Si", 0.2902, 0.4609, 0.7742], ["Si", 0.6686, 0.9231, 0.6292], ["O", 0.4463, 0.3717, 0.687], ["O", 0.822, 0.5016, 0.6094], ["Si", 0.3286, 0.1265, 0.8305], ["O", 0.8682, 0.182, 0.716], ["O", 0.0195, 0.4225, 0.4694], ["Si", 0.8637, 0.3599, 0.9446], ["Si", 0.2404, 0.3521, 0.8591], ["O", 0.4366, 0.7453, 0.5955], ["O", 0.5332, 0.9539, 0.616], ["O", 0.3471, 0.1861, 0.5695], ["O", 0.2525, 0.3723, 0.6043], ["O", 0.0132, 0.3747, 0.7167], ["Si", 0.975, 0.7237, 0.9316], ["Si", 0.8046, 0.8436, 0.9239], ["O", 0.6918, 0.0474, 0.5212], ["O", 0.3657, 0.9073, 0.432], ["Si", 0.9441, 0.2741, 0.6895], ["O", 0.5624, 0.3482, 0.8685], ["O", 0.9636, 0.2672, 0.9583], ["O", 0.1783, 0.4648, 0.6696], ["Si", 0.735, 0.8328, 0.6883], ["O", 0.8474, 0.3383, 0.6612], ["Si", 0.8579, 0.0766, 0.7481], ["Si", 0.6388, 0.9202, 0.7646], ["Si", 0.2988, 0.3191, 0.5623], ["O", 0.1975, 0.012, 0.6546], ["O", 0.6163, 0.2045, 0.463], ["Si", 0.8993, 0.6516, 0.7114], ["Si", 0.4791, 0.3626, 0.9084], ["Si", 0.1471, 0.5367, 0.908], ["O", 0.1168, 0.123, 0.9916], ["O", 0.6598, 0.756, 0.4122], ["O", 0.8122, 0.5526, 0.6916], ["O", 0.327, 0.8228, 0.9018], ["O", 0.8261, 0.8436, 0.5267], ["O", 0.0562, 0.7174, 0.818], ["Si", 0.101, 0.4886, 0.7099], ["O", 0.4911, 0.4992, 0.9242], ["Si", 0.1589, 0.1306, 0.6803]]}, "definitions": "The barrier for holes is the channel's valence edge less the insulator's, and that for electrons is the insulator's conduction edge less the channel's. By our own rule, the glass's valence edge passes over one filled level for every 20 anions, which in oxides usually puts it 0.2 to 0.7 eV under the highest, and with nitrogen can put it further. Its conduction edge passes over up to as many empty levels that are spread over fewer than ten atoms.", "run_times": ["r²SCAN and HSE06 on the channel's crystal in our DFT code (8 atoms): 227 s on 16 vCPUs (AMD EPYC).", "melt, quench and vibrations of the glass with PET-MAD, 6 runs (117 atoms): 2,438 to 2,602 s each on 4 vCPUs (AMD EPYC).", "r²SCAN relaxation of the glass in our DFT code, 6 runs (117 atoms): 114 to 294 s each on 16 vCPUs (AMD EPYC, Intel Xeon).", "levels of the glass in our DFT code, once with HSE06 and twice with dielectric-dependent PBE0, 6 runs (117 atoms): 205 to 374 s each on 16 vCPUs (AMD EPYC, Intel Xeon).", "melt and quench of the insulator on the channel with PET-MAD, 10 runs (242 atoms): 993 to 1,383 s each on 16 vCPUs (AMD EPYC).", "r²SCAN relaxation of the stack in our DFT code, 10 runs (242 atoms): 190 to 1,127 s each on 16 vCPUs (AMD EPYC, Intel Xeon)."]}